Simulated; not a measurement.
{"formula": "AgCu3O4", "space_group": "P4_2/m", "property": "relaxed structure and formation energy", "method": {"name": "r²SCAN+U (U = 3 eV on Cu)", "program": "dft", "known_error": "On oxides, oxysalts and halides of mono- and divalent Cu in our tests, each left out of the fit of its elements' energies, it missed measured formation enthalpies by 0.02 eV per atom on average. Its competing phases and elements may have used any of our builds. Put on one zero, their energies agreed within 0.13 meV per atom in nine of ten, but about one magnetic run in fifty ended in another state."}, "notes": ["A learned potential took the relaxation's first steps, and DFT finished it. No distortion of lower symmetry was looked for, except any that an order of spins or orbitals brings, so the crystal may be unstable against one.", "The hull is built from a list of measured and predicted phases of these elements, in the same method. Most of those were relaxed by a learned potential and then loosely by DFT, which in a few left the potential's cell as it was.", "The energies of the metals with a U, and of O₂, F₂ and Cl₂, each have a shift that is fitted to measured formation enthalpies.", "A label such as Cu1 counts that element's sites, in the structure's order.", "The formation energy is relative to fcc Ag, Cu's fitted energy and O₂'s fitted energy.", "Our list of phases has no other structure of this formula, so none was compared.", "Its gap is called direct or indirect in the zone of the magnetic cell, which is twice as large as the crystal's primitive cell and folds its bands.", "r²SCAN+U can choose the wrong magnetic order, or give one to a crystal that really has none.", "Where Cu is beyond divalent, the gap and the moments can be false: r²SCAN with a U gave both to LaCuO₃, whose films are paramagnetic metals (Wang et al., arXiv:2504.07369, 2025)."], "caution": "Some of these results are doubtful; see the notes after them.", "values": {"formation_energy_eV_per_atom": -0.625, "energy_above_hull_meV_per_atom": 43, "band_gap_eV": 0.33, "gap_is_direct": false, "least_direct_gap_eV": 0.38, "density_g_per_cm3": 6.9, "volume_Å3_per_atom": 10.9, "magnetic_order": "antiferromagnetic", "kind_of_order_is_decided_in_this_method": true, "net_moment_μB_per_formula_unit": 0.0, "dimensions_of_bonding": 3, "is_polar": false, "nearest_neighbours_Å": {"Cu–O": 1.94, "Ag–O": 2.18}, "neighbours": {"Ag": "4 O at 2.18 Å and 2 Ag at 2.75 Å [AgO₄ square]", "Cu1": "4 O at 1.95 Å [CuO₄ square, angles 84 to 96°]", "Cu2": "4 O (2 at 1.94 and 2 at 1.96 Å) and 1 Cu at 2.75 Å [CuO₄ square, angles 84 to 96°]", "O": "3 Cu (1 at 1.94, 1 at 1.95 and 1 at 1.96 Å) and 1 Ag at 2.18 Å"}, "shortest_distances_of_other_pairs_Å": {"Ag–Cu": 3.13}, "lowest_mixture_of_other_formulas": [{"formula": "CuO", "space_group": "C2/c", "share_of_atoms": 0.75, "formation_energy_eV_per_atom": -0.813, "structure_is_from": "the Materials Project"}, {"formula": "AgO", "space_group": "P2_1/c", "share_of_atoms": 0.25, "formation_energy_eV_per_atom": -0.23, "structure_is_from": "the Materials Project"}], "energy_above_that_mixture_meV_per_atom": 43}, "structure": {"cell": {"a": 5.633, "c": 5.497}, "sites": [["Ag", "2e", 0, 0, 0.25], ["Cu", "2c", 0, 0.5, 0], ["Cu", "4j", 0.4455, 0.2616, 0], ["O", "8k", 0.1958, 0.3331, 0.2381]], "relaxed_in": "r²SCAN+U (U = 3 eV on Cu)", "before_relaxation": {"source": "a calculated one, made by putting other elements into a structure from the Materials Project or the Crystallography Open Database and relaxing it with the learned potential PET-OMat", "space_group": "P4_2/m", "cell": {"a": 5.808, "c": 5.42}, "sites": [["Ag", "2e", 0, 0, 0.25], ["Cu", "2c", 0, 0.5, 0], ["Cu", "4j", 0.4387, 0.2704, 0], ["O", "8k", 0.1953, 0.3527, 0.2356]]}}, "notes_on_the_results": {"notes": ["Through its 4 O, Ag shares corners with 12 Cu. Through its 4 O, Cu1 shares edges with 2 Cu, and corners with 4 Ag and 4 Cu (Cu–O–Cu 107°). Through its 4 O, Cu2 shares an edge with 1 Cu, and corners with 4 Ag and 6 Cu (Cu–O–Cu 107 to 119°).", "In its magnetic order, a distortion shifts atoms by up to 0.02 Å, which is averaged out in the structure that is given.", "Occupations of the d shells' natural orbitals, out of 1 for each spin, with U = 3 eV on Cu: Cu1, majority 1.00 × 2, 0.99 × 2, 0.98 and minority 1.00 × 2, 0.99, 0.98, 0.40; Cu2, majority 1.00 × 2, 0.99, 0.98 × 2 and minority 1.00 × 2, 0.99, 0.97, 0.43.", "The electrons with a U may settle in several states, and this is the lowest that a search found in this cell.", "The crystal has moments on Ag, which has no U, and in our tests on such compounds the gap in r²SCAN+U was typically a third of HSE06's."]}, "run_times": {"relaxation_and_ground_state": ["The learned potential PET-MAD, first guess at the structure, which DFT may not use (16 atoms): 12 s on 4 vCPUs (Intel Xeon).", "r²SCAN+U single point, 12 runs: from 10 s (16 atoms, 48 k-points, spin-polarised) to 35 s (32 atoms, 16 k-points, spin-polarised, light settings) on 4 vCPUs (AMD EPYC), summing to 4.2 min.", "r²SCAN+U single point, 32 runs (spin-polarised): from 11 s (16 atoms, 180 k-points, light settings) to 2.0 min (32 atoms, 250 k-points) on 16 vCPUs (AMD EPYC), summing to 17 min.", "r²SCAN+U search for the lowest filling of the orbitals, 2 runs (spin-polarised, light settings): 32 s (32 atoms, 12 k-points) and 2.1 min (16 atoms, 3×3×3 k-mesh) on 4 vCPUs (AMD EPYC).", "r²SCAN+U relaxation, 2 runs (spin-polarised): 36 s (16 atoms, 250 k-points, 9 steps) and 56 s (32 atoms, 54 k-points, 5 steps) on 16 vCPUs (AMD EPYC).", "r²SCAN+U single point, 2 runs (32 atoms, spin-polarised, light settings): 52 s (72 k-points) and 69 s (90 k-points) on 16 vCPUs (AMD EPYC).", "r²SCAN+U single point with band energies, 3 runs (32 atoms, 250 k-points, spin-polarised): from 1.9 min (bands at 9 k-points) to 3.6 min (bands at 127 k-points) on 16 vCPUs (AMD EPYC), summing to 8.0 min.", "Together these used 8.1 vCPU-hours."]}}